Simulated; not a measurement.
{"formula": "HgCdSeS", "space_group": "R3m", "property": "phonon spectrum", "method": {"name": "harmonic phonons by finite displacements in r²SCAN+rVV10", "program": "The DFT code for the forces and phonopy 4.13 for the interpolation, with our own scripts for the force constants and sums", "known_error": "In our tests of r²SCAN on insulators without moments, the highest optical frequency at Γ, without any longitudinal shift, was typically 1.3% from the measured one (91 crystals) and the entropy at 298 K 1.2% (62), with nine in ten within about 6 and 4%, but one soft polar mode was 30% too low."}, "notes": ["The force constants are from frozen waves at 8 distinct wavevectors, on a superlattice that is at least 16 Å across. The softest waves were calculated again with more k-points.", "The band gap in r²SCAN+rVV10 is too small for Born charges, so the LO–TO splitting is left out near Γ, and the top of each band of modes may be too low. So may the highest frequency, and any gap between the bands may be too wide or not be real.", "The sums over the modes are given whether or not the crystal survives to each temperature, and leave out anharmonicity and thermal expansion.", "An instability between the calculated wavevectors could be missed, as could a weak one to a uniform strain.", "The Debye temperature is that of a Debye spectrum with the same mean frequency, and can lie far from the usual one, which rests on the sound waves.", "A negative frequency is an imaginary one.", "Wavevectors q are in the reciprocal axes of the conventional cell.", "The values leave out spin–orbit coupling.", "The remaining notes are on the crystal's structure and ground state.", "The ground state's two gaps alone don't show whether spin–orbit coupling has inverted the bands."], "caution": "Some of these results are doubtful; see the notes after them.", "structure": {"cell": {"a": 4.239, "c": 20.782}, "sites": [["Hg", "3a", 0, 0, 0], ["Cd", "3a", 0, 0, 0.4917], ["Se", "3a", 0, 0, 0.6192], ["S", "3a", 0, 0, 0.1227]], "relaxed_in": "r²SCAN+rVV10", "starting_structure": "a calculated one from the Alexandria database"}, "values": {"has_imaginary_modes": null, "highest_frequency_cm-1": 280, "optical_frequencies_at_gamma_cm-1": [24, 24, 105, 140, 140, 162, 235, 235, 252], "frequencies_at_zone_boundary_cm-1": {"q = (0, 1/2, 1)": [10, 19, 32, 44, 105, 131, 162, 173, 184, 247, 254, 276], "q = (1/2, 0, 1/2)": [13, 32, 48, 51, 98, 124, 165, 180, 185, 254, 255, 280], "q = (0, 0, 3/2)": [17, 17, 29, 29, 68, 90, 143, 143, 193, 235, 235, 272]}, "dispersion_cm-1": {"(ζ, 0, 0)": {"ζ = 0": [0, 0, 0, 24, 24, 105, 140, 140, 162, 235, 235, 252], "ζ = 3/8*": [17, 30, 43, 46, 96, 120, 161, 174, 185, 252, 252, 280], "ζ = 3/4": [18, 25, 43, 47, 86, 102, 155, 171, 181, 245, 256, 271], "ζ = 9/8*": [9, 28, 32, 40, 64, 96, 145, 154, 183, 238, 249, 264], "ζ = 3/2": [10, 19, 32, 44, 105, 131, 162, 173, 184, 247, 254, 276]}, "(ζ, ζ, 0)": {"ζ = 0": [0, 0, 0, 24, 24, 105, 140, 140, 162, 235, 235, 252], "ζ = 1/6*": [19, 27, 40, 53, 84, 110, 159, 173, 176, 248, 254, 274], "ζ = 1/4": [23, 26, 45, 63, 97, 121, 169, 178, 182, 251, 262, 278], "ζ = 1/3*": [15, 26, 42, 64, 102, 124, 175, 178, 183, 251, 264, 278], "ζ = 1/2": [10, 19, 32, 44, 105, 131, 162, 173, 184, 247, 254, 276]}, "(0, 0, ζ)": {"ζ = 0": [0, 0, 0, 24, 24, 105, 140, 140, 162, 235, 235, 252], "ζ = 3/8*": [-5, -5, 21, 26, 26, 104, 140, 140, 168, 235, 235, 255], "ζ = 3/4*": [6, 6, 29, 29, 42, 100, 141, 141, 179, 235, 235, 262], "ζ = 9/8*": [14, 14, 29, 29, 59, 94, 142, 142, 189, 235, 235, 269], "ζ = 3/2": [17, 17, 29, 29, 68, 90, 143, 143, 193, 235, 235, 272]}}, "density_of_states": {"bin_width_cm-1": 20, "percent_of_modes": [7, 14, 11, 3, 5, 6, 4, 4, 15, 6, 0, 1, 15, 9, 0]}, "mean_frequency_cm-1": 136, "mean_frequency_by_element_cm-1": {"Hg": 58, "Cd": 95, "Se": 150, "S": 240}, "debye_temperature_of_the_mean_frequency_K": 261, "widest_gap_cm-1": 42, "branch_groups": [{"branches": 6, "range_cm-1": [0, 131], "kinetic_energy_percent": {"Hg": 44, "Cd": 42}}, {"branches": 3, "range_cm-1": [140, 193], "kinetic_energy_percent": {"Se": 81, "Hg": 10}}, {"branches": 3, "range_cm-1": [235, 280], "kinetic_energy_percent": {"S": 90}}], "zero_point_energy_meV_per_atom": 25.3, "vibrational_free_energy_meV_per_atom": {"50 K": 23, "100 K": 14, "200 K": -15, "298 K": -56, "600 K": -224, "1000 K": -507}, "vibrational_entropy_J_per_K_mol_atoms": {"50 K": 11.1, "100 K": 21.0, "200 K": 35.1, "298 K": 44.4, "600 K": 61.3, "1000 K": 74.0}, "isochoric_heat_capacity_J_per_K_mol_atoms": {"50 K": 11.1, "100 K": 17.6, "200 K": 22.4, "298 K": 23.7, "600 K": 24.6, "1000 K": 24.8}, "isochoric_specific_heat_at_298_K_J_per_g_K": 0.224, "mean_on_site_force_constant_N_per_m": {"Hg": 74, "Cd": 86, "Se": 118, "S": 116}, "rms_displacement_along_one_axis_at_298_K_Å": null, "rms_displacement_along_one_axis_at_0_K_Å": null, "rms_displacement_by_axis_at_298_K_Å": null}, "ground_state": {"method": "r²SCAN+rVV10", "program": "dft", "energy_above_hull_meV_per_atom": 37, "magnetic_order": "none"}, "notes_on_the_results": {"notes": ["With so small a gap the electrons are smeared by 0.15 eV, as a metal's are, which can put some of them across it.", "No mode is imaginary at the wavevectors that were calculated. Between them the interpolation dips to 5i cm⁻¹ in a few modes, which is probably its own error. Calculated directly at q = (0, 0, 1/2), where it gave 4i, the lowest mode is 10 cm⁻¹.", "The zone's boundary is listed only where a wave doubles the cell. The softest mode there has 83% of its kinetic energy on Hg and 17% on Se, and moves the atoms mostly perpendicular to c. Hg moves furthest.", "The displacements are unsettled and may be far off, and the sums at 50 to 200 K are less sure than the rest, since they rest on the longest waves, which the interpolation makes too soft.", "A mode at Γ or on the zone's boundary is too soft, beside the calculation's noise, to be sure of its frequency or that it's real.", "The dispersion's lines are in the reciprocal axes of the conventional cell, and run from Γ up to the wave that doubles the primitive cell. A point with * is interpolated, which is least sure for the lowest branches, and can make a real mode imaginary. Here the interpolation may well make the lowest modes too soft. Without the LO–TO splitting, its longitudinal modes may be too low at ζ = 0, and any interpolated point is less sure.", "The remaining notes are on the crystal's structure and ground state.", "In r²SCAN+rVV10, a gap as narrow as this crystal's is often half the real one, or less."]}, "run_times": {"this_property": ["r²SCAN+rVV10 single point, 2 runs (4 atoms): 22 s (1,600 k-points) and 38 s (2,352 k-points) on 4 vCPUs (AMD EPYC).", "r²SCAN+rVV10 single point, 82 runs: from 17 s (4 atoms, 3,136 k-points) to 3.9 min (16 atoms, 400 k-points) on 16 vCPUs, summing to 1.8 h.", "phonopy, phonon spectrum and thermal properties from given force constants (4 atoms): 2 s on 4 vCPUs (AMD EPYC).", "phonopy, phonon density of states from given force constants (4 atoms): 2 s on 4 vCPUs (AMD EPYC).", "phonopy, phonon dispersion from given force constants (4 atoms): 2 s on 4 vCPUs (AMD EPYC).", "Together these used 28 vCPU-hours."]}}